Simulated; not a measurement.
{"material": "I4/mmm MoSi₂(001) on P6₃/mmc AuSn(10-11)", "family": "joints between two conductors", "design": {"substrate": "AuSn", "film": "MoSi2", "fit": 1}, "method": "One abrupt interface between two stoichiometric slabs in vacuum, at 0 K, with the film strained to the substrate. Indices are on the axes of each space group's standard setting. Each crystal was relaxed beforehand in r²SCAN+rVV10 in VASP. The learned potential PET-MAD ranked its faces and endings, and with D3 chose the arrangement, and but for magnetic metals and some other magnets set the film's thinning and inner displacements and each slab's far face, which DFT holds as they are. r²SCAN+rVV10 in our DFT code (PAW, 480 eV, dipole correction) relaxed up to 6 Å on each side of the interface, and the same atoms of each slab alone, for up to three pairs of endings. The values are those of the pair with the highest work of separation less the cost of its two cuts, which is the potential's less what the bare slabs gain in DFT.", "check_against_measurements": {"summary": "The works were compared with published values for 30 pairs. The 6 pairs of solid elements, whose values rest on estimated surface energies, were 0.27 J/m² off (root mean square), but the 24 of a metal on a carbide, nitride or boride, mostly measured as liquid drops and then raised by 28% (the median by which the solid metals' calculated surface energies exceed their liquids' measured surface tensions), were 1.3 J/m² too high on average, and their differences hardly beat predicting none (1.15 against 1.26 J/m²). The work functions of 41 faces, nearly all of elements, were 0.31 eV off, and 0.11 eV too low on average. Works between other compounds, and the distance, are unchecked. About a fifth of the library was added after this comparison: most of its magnets, ordered alloys and semimetals, every crystal of over 24 atoms, and those with Pr, Nd or a noble gas.", "properties": {"work of separation": {"bar": "missed, with an error in a change of 1.18 J/m², against a bar of 0.45 and 1.44 for predicting no change", "least_change_taken_as_resolved": "1.45 J/m²"}, "contact potential": {"bar": "missed, with an error in a change of 0.41 eV, against a bar of 0.30 and 0.82 for predicting no change", "least_change_taken_as_resolved": "0.45 eV"}}}, "warnings": ["Nothing tests how far the two crystals would react in time, or whether this interface could be grown. Other faces, endings or oxygen contents can give very different values."], "substrate": {"formula": "AuSn", "space_group": "P6_3/mmc", "lattice_lengths_A": [4.334, 4.334, 5.586], "face": "(10-11)", "cells_in_the_ending": 1, "outer_planes_before_relaxing": "Au, AuSn at 1.4 Å, Sn at 1.8 Å", "on_the_relaxed_bare_face": "each element's outermost atom lies at a depth of 0.0 Å for Au and 0.6 Å for Sn", "bare_work_function_eV": 4.65}, "film": {"formula": "MoSi2", "space_group": "I4/mmm", "lattice_lengths_A": [3.198, 3.198, 7.817], "face": "(001)", "cells_in_the_ending": 1, "outer_planes_before_relaxing": "Si, Mo at 1.3 Å, Si at 2.6 Å", "on_the_relaxed_bare_face": "each element's outermost atom lies at a depth of 0.0 Å for Si and 1.3 Å for Mo", "note": "The lattice lengths are the unstrained crystal's, and the bare levels the strained film's.", "bare_work_function_eV": 4.64}, "fit": "3 cells of MoSi₂(001) on 1 of AuSn(10-11), with [110] along [1-210], in 29.2 Å² and 43 atoms; the film is strained by −0.8% and −4.2% in the plane and +1.5% along its normal", "values": {"work_of_separation_J_per_m2": 2.21, "shortest_distance_across_A": 2.59, "contact_potential_eV": -0.0}, "standard_errors": {"work_of_separation_J_per_m2": 0.01, "contact_potential_eV": 0.12, "shortest_distance_across_A": 0.05}, "definitions": {"work_of_separation_J_per_m2": "The energy to part the interface into two relaxed slabs, with the film still strained.", "shortest_distance_across_A": "The shortest distance between an atom of the substrate and one of the film.", "contact_potential_eV": "The film's work function less the substrate's, on the bare faces that join.", "standard_errors": "Rough allowances for tied endings, a field in a slab, charge in r²SCAN's bands or a semimetal's gap on the k-mesh. They aren't statistical, and leave out the method's own error."}, "search": ["the learned potential PET-MAD, with D3's dispersion, relaxed 32 placings of 2 pairs of endings, and has a work of separation of 2.16 J/m² for this one", "AuSn ends, before relaxing and in one cell of its face, in Au, AuSn at 1.4 Å, Sn at 1.8 Å", "MoSi₂ ends, before relaxing and in one cell of its face, in Si, Mo at 1.3 Å, Si at 2.6 Å"], "other_endings": ["in the same DFT with AuSn ending in AuSn, Sn at 0.5 Å, Au at 1.8 Å, which ranks 0.04 J/m² behind: contact potential +0.25 eV and work of separation 2.18 J/m², with a bare work function of 4.40 eV for AuSn and Si–Au nearest across (its joined cell's furthest atom, of Sn, moved 0.40 Å)", "another pair of endings ties with the first, in this ranking or in the potential's alone, so its values could have come first"], "bonding": "shortest distance across 2.59 Å (Si–Au, the film's atom first); contacts within 1.17 times their covalent radii and 0.7 Å of both atoms' shortest: Si–Au 17.1 per nm² at 2.59–2.89 Å, Si–Sn 3.4 per nm² at 2.77 Å, Mo–Au 3.4 per nm² at 2.91 Å", "structure": {"cell_A": [[4.334, 0.0, 0.0], [-2.167, 6.73, 0.0], [0.0, 0.0, 35.84]], "symbols": "Sn Au Sn Au Sn Au Sn Au Sn Au Sn Au Sn Au Sn Au Si Mo Si Si Mo Si Si Mo Si Si Mo Si Si Mo Si Si Mo Si Si Mo Si Si Mo Si Si Mo Si", "substrate_atoms": 16, "positions_from_the_learned_potential_A": [[2.17, 1.29, 6.55], [0.01, 3.18, 6.86], [2.18, 4.81, 6.93], [0.0, 0.57, 8.27], [0.0, 3.06, 9.66], [2.17, 4.9, 9.84], [2.17, 0.04, 10.05], [2.17, 2.54, 11.42], [2.18, 5.09, 12.69], [2.18, 0.21, 12.92], [0.01, 2.03, 13.28], [0.01, 4.6, 14.44], [2.18, 0.54, 15.71], [0.01, 2.39, 16.26], [2.18, 4.08, 16.16], [2.17, 6.55, 17.37], [2.18, 0.05, 29.29], [0.01, 0.05, 27.99], [2.18, 0.05, 26.74], [0.01, 0.05, 25.42], [2.18, 0.05, 24.12], [0.01, 0.05, 22.82], [2.18, 0.05, 21.5], [0.01, 0.05, 20.26], [2.18, 0.05, 18.91], [2.18, 4.53, 29.29], [0.01, 4.53, 27.99], [2.18, 4.53, 26.74], [0.01, 4.53, 25.42], [2.18, 4.53, 24.12], [0.01, 4.53, 22.82], [2.18, 4.54, 21.52], [0.01, 4.53, 20.25], [2.18, 4.5, 18.93], [0.01, 2.29, 29.29], [2.18, 2.29, 27.99], [0.01, 2.29, 26.74], [2.18, 2.29, 25.42], [0.01, 2.29, 24.12], [2.18, 2.29, 22.81], [0.01, 2.28, 21.48], [2.18, 2.29, 20.22], [0.01, 2.34, 18.79]], "relaxed_positions_A": [[2.17, 1.29, 6.55], [0.01, 3.18, 6.86], [2.18, 4.81, 6.93], [0.0, 0.57, 8.27], [0.0, 3.06, 9.66], [2.17, 4.9, 9.84], [2.17, 0.04, 10.05], [2.17, 2.54, 11.42], [2.17, 5.12, 12.67], [2.17, 0.22, 12.94], [0.0, 2.05, 13.23], [-0.0, 4.6, 14.46], [2.15, 0.53, 15.73], [0.0, 2.37, 16.21], [2.17, 4.06, 16.19], [2.13, 6.56, 17.36], [2.19, 0.04, 29.35], [0.02, 0.04, 28.05], [2.19, 0.04, 26.8], [0.02, 0.04, 25.48], [2.19, 0.04, 24.18], [0.02, 0.04, 22.86], [2.19, 0.04, 21.54], [0.02, 0.04, 20.26], [2.18, 0.02, 18.92], [2.19, 4.52, 29.35], [0.02, 4.52, 28.05], [2.19, 4.52, 26.8], [0.02, 4.52, 25.48], [2.19, 4.52, 24.18], [0.02, 4.52, 22.85], [2.18, 4.53, 21.54], [0.02, 4.52, 20.26], [2.18, 4.5, 18.92], [0.02, 2.28, 29.35], [2.19, 2.28, 28.05], [0.02, 2.28, 26.8], [2.19, 2.28, 25.48], [0.02, 2.28, 24.18], [2.19, 2.28, 22.85], [0.02, 2.27, 21.52], [2.19, 2.27, 20.23], [0.03, 2.33, 18.81]], "largest_force_eV_per_A": 0.032}, "run_times": ["structure search with the learned potential PET-MAD and D3 (43 atoms): 122 s on 16 vCPUs (AMD EPYC).", "r²SCAN+rVV10 relaxation of a slab in our DFT code, 5 runs (16 to 43 atoms): 29 to 102 s each on 16 vCPUs (AMD EPYC).", "r²SCAN+rVV10 single point of a slab in our DFT code, 5 runs (16 to 43 atoms): 25 to 274 s each on 16 vCPUs (AMD EPYC, Intel Xeon)."]}